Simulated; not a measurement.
{"formula": "Ba2SrMg", "space_group": "P4/mmm", "property": "orbital make-up of the electronic states", "method": {"name": "r²SCAN, with Löwdin's projections of the states", "program": "our DFT code", "known_error": "In our tests on 61 crystals, our DFT code and VASP agreed within 0.05 eV on a centre and 1 point on a share nine times in ten, but another choice of orbitals often changes a share by 10 to 60% of itself, and typically moves a centre by 0.1 eV, or by 0.3 for an early metal's d and 0.7 for a metal's p."}, "notes": ["Our DFT code projects the states on free atoms' orbitals, made orthogonal by Löwdin's method, and our own script averages over energy, so counts and shares are approximate."], "caution": "Some of these results are doubtful; see the notes after them.", "structure": {"cell": {"a": 4.41, "c": 10.824}, "sites": [["Ba", "2g", 0, 0, 0.3063], ["Sr", "1c", 0.5, 0.5, 0], ["Mg", "1d", 0.5, 0.5, 0.5]], "relaxed_in": "r²SCAN", "starting_structure": "a calculated one from the Alexandria database"}, "values": {"filled_shells": null, "shares_at_the_fermi_level_percent": null}, "ground_state": {"method": "r²SCAN", "program": "our DFT code", "energy_above_hull_meV_per_atom": 26, "magnetic_order": "ferromagnetic", "kind_of_order_is_decided_in_this_method": false}, "notes_on_the_results": {"notes": ["A run for this analysis departs from the ground state's: a moment differs by 0.40 μB. So one of the two isn't converged, or they are in different states. For that reason its figures, which follow, don't count as the crystal's values. Filled states per atom, of the shells that this analysis covers, with their centre, and in brackets their mean energies around the 10% and the 90% mark: Ba 5p, 6.0 electrons at −14.46 eV (−14.60 to −14.32). Energies are from the Fermi level, and states are counted down to −17 eV. A shell may have gaps between its marks, and a little weight in a distant band can pull either one far out.", "A run for this analysis departs from the ground state's: a moment differs by 0.40 μB. So one of the two isn't converged, or they are in different states. For that reason its figures, which follow, don't count as the crystal's values. States at the Fermi level, per eV and per atom of each element: Ba 5d 1.043 and Sr 4d 0.715. So the states there are 55% Ba 5d, 19% Sr 4d and 27% in other orbitals. The d shells of Ba and Sr are wide enough to take in part of their neighbours' states, so their shares can be too high. All the states, of both spins, per eV and atom: 0.955 at the Fermi level. Below it they average 1.403 over 0.3 eV and 0.830 over 1.5 eV, and above it 1.039 and 1.427. Within 1.5 eV of the Fermi level, and averaged over about 0.1 eV, that density is highest (1.92) at +1.20 eV. It is lowest (0.38) at the lower end of that range.", "The remaining notes are on the crystal's structure and ground state.", "The magnetic order is undecided, since no order with opposed spins was tried. DFT often gives a metal weak moments that the real one lacks, so this one's may not be real."]}, "run_times": {"this_property": ["Our DFT code, r²SCAN single point with density of states, 8 runs (4 atoms, 1,350-point k-mesh for the density of states, spin-polarised): from 28 s (256 k-points) to 50 s (720 k-points) on 16 vCPUs (AMD EPYC), summing to 4.8 min.", "Of these, the runs added for the analysis of the shells (methods run: r²SCAN) used 37 vCPU-minutes.", "Of these, the runs added for the analysis of the Fermi level (methods run: r²SCAN) used 41 vCPU-minutes.", "A calculation may also rest on runs that weren't added for it."]}}